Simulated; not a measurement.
{"property": "binding energies and charge levels of a defect pair", "host": "bulk 2H-WS₂", "formula": "WS2", "space_group": "P6_3/mmc", "defect": "Cl on a site of S next to a vacancy of W", "symbol": "Cl_S–v_W", "method": "The defects' values and the gaps are calculated by DFT, and not measured. The main ones are the hybrid HSE06's, with r²SCAN's beside them where those were obtained. The program is the DFT code, a plane-wave PAW code, at 420 eV, with one mean-value k-point in each supercell. In every functional the cell is held at the measured lattice, and the host's sites and the distances between them are r²SCAN's. At each charge r²SCAN relaxed many starts in the small cell (sites, bonds made or broken, spins and random moves), and the best of those in the main cell. HSE06 then relaxed the best few at the charges that might be stable, with further starts where a carrier might settle on one atom. Charged cells have Kumagai and Oba's correction (Phys. Rev. B 89, 195205), by our own code, with the static permittivity. Band edges are the perfect crystal's in the same functional, a hybrid's from a coarse mesh plus r²SCAN's change to a fine one, and they aren't shifted to the measured gap. As a check of the size, r²SCAN's lowest structures were relaxed again in the large cell. There is no spin–orbit coupling, dispersion term or vibrational energy. Each run's spin is collinear and fixed. Open shells with no net spin were tried only on dangling bonds in a covalent crystal, or where some moments had turned over by themselves. Holes on separate anions were mostly tried only with parallel spins, so their net spin is undecided.", "known_error": "Against 60 measured levels of pairs, most of them in Si and none a deep one in an oxide, this method's HSE06 missed by 0.09 eV on average and by at most 0.42, so close levels or spins may be in the wrong order, and 14 of the 60 came out metastable or at or beyond a band's edge. Against 18 measured binding energies HSE06 missed by 0.21 eV on average and by at most 0.74, nearly always binding too strongly. Other functionals' values weren't checked against measurements. Levels in wide-gap oxides and nitrides are probably less sure, since they move with the share of exact exchange. The large cell moved about 95% of r²SCAN's levels and bindings by 0.09 eV or less, though it tends to move a layered host's further. Searching 61 defects again, with three times the random moves, found a lower state in HSE06 for 5 of them, by 0.2 to 0.5 eV, and at 7 of 183 stable charges.", "definitions": "The two parts are nearest neighbours of their kinds of site, and an interstitial lies beside its partner or on an atom beside it. A binding energy is the separate parts' energy less the pair's, so it's positive where they attract. At a fixed charge the parts share it in the cheapest way that their counted states allow, which may leave a hole (h⁺) or an electron (e⁻) to the crystal. At a given Fermi level each has its own stable charge, and electrons come and go at that level. A neutral defect is the lowest of its neutral state and its charged ones with their carriers given to the crystal, at the band's edge or self-trapped. Each charge has the lowest sites, shape and spin that were found for it, so a level may join states on unlike sites. Levels are thermodynamic. Stable charges, structures and unlabelled values are HSE06's. A level at or just beyond an edge is of a localised state, and may lie inside the real gap, above all where HSE06's is too narrow. Another functional's values are for the same charges, from its own valence band, and may lie outside its own gap. They're left out where no such state was obtained in it, or its lowest isn't counted. A state isn't counted if a carrier has over 30% of its weight spread on the far half of the atoms, so shallow, hydrogen-like levels are missing, and such a donor or acceptor shows as charged across the gap. Nor is one in which the host breaks down at an extreme charge, by joining its anions with more holes than the parts bring or by further atoms leaving their sites, though most that have a milder charge's shape do count, as do most pairs with v_O at +2. Such states weren't searched in full. A state's energy is its cell's less the perfect cell's, with its electrons exchanged at the valence band's top and no reservoir for its atoms. Its nearest atoms are in Å from its middle. An atom's moment is the spin in its share of the cell, which can be a neighbour's dangling bond's. A small v is a vacancy.", "notes_with_values_in_HSE06_unless_they_name_another_method": ["Some of these results are doubtful; see the notes after them."], "band_gap_eV": {"HSE06": 1.51, "r2SCAN": 1.09}, "binding_energies": {"at_fixed_charge": [{"reaction": "Cl_S(+1) + v_W(-1) → Cl_S–v_W(0)", "binding_eV": {"HSE06": 1.87, "r2SCAN": 1.77, "r2SCAN_in_the_large_cell": 1.72}}, {"reaction": "Cl_S(+1) + v_W(-2) → Cl_S–v_W(-1)", "binding_eV": {"HSE06": 2.36, "r2SCAN": 2.25, "r2SCAN_in_the_large_cell": 2.15}}, {"reaction": "Cl_S(0) + v_W(-2) → Cl_S–v_W(-2)", "binding_eV": {"HSE06": 2.58, "r2SCAN": 2.44, "r2SCAN_in_the_large_cell": 2.43}}], "by_fermi_level_in_HSE06": [{"fermi_level": "the valence band's top", "reaction": "Cl_S(+1) + v_W(0) + e⁻ → Cl_S–v_W(0)", "binding_eV": {"HSE06": 1.61}}, {"fermi_level": "mid-gap", "reaction": "Cl_S(+1) + v_W(-1) + e⁻ → Cl_S–v_W(-1)", "binding_eV": {"HSE06": 2.3}}, {"fermi_level": "the conduction band's bottom", "reaction": "Cl_S(0) + v_W(-3) → Cl_S–v_W(-2) + e⁻", "binding_eV": {"HSE06": 2.52}}], "between_neutral_defects_in_HSE06": {"binding_eV": {"HSE06": 2.73}, "with_their_carriers_in_the_crystal": []}}, "stable_charges_in_HSE06": [0, -1, -2], "charge_transition_levels": [{"transition": "(0/-1)", "above_valence_band_eV": {"HSE06": 0.32, "r2SCAN": 0.14, "r2SCAN_in_the_large_cell": 0.15}, "below_conduction_band_in_HSE06_eV": 1.19}, {"transition": "(-1/-2)", "above_valence_band_eV": {"HSE06": 0.89, "r2SCAN": 0.69, "r2SCAN_in_the_large_cell": 0.64}, "below_conduction_band_in_HSE06_eV": 0.62}], "levels_at_or_just_beyond_an_edge_in_HSE06": [{"transition": "(-2/-3)", "above_valence_band_eV": {"HSE06": 1.52, "r2SCAN": 1.27, "r2SCAN_in_the_large_cell": 1.14}, "below_conduction_band_in_HSE06_eV": -0.01}], "parts_alone": {"Cl_S": {"stable_charges_in_HSE06": [1, 0], "charge_transition_levels": [{"transition": "(+1/0)", "above_valence_band_eV": {"HSE06": 1.12, "r2SCAN": 0.89, "r2SCAN_in_the_large_cell": 0.92}, "below_conduction_band_in_HSE06_eV": 0.39}], "levels_at_or_just_beyond_an_edge_in_HSE06": [{"transition": "(0/-1)", "above_valence_band_eV": {"HSE06": 1.56}, "below_conduction_band_in_HSE06_eV": -0.05}]}, "v_W": {"stable_charges_in_HSE06": [0, -1, -2, -3], "charge_transition_levels": [{"transition": "(0/-1)", "above_valence_band_eV": {"HSE06": 0.25, "r2SCAN": 0.1, "r2SCAN_in_the_large_cell": 0.11}, "below_conduction_band_in_HSE06_eV": 1.26}, {"transition": "(-1/-2)", "above_valence_band_eV": {"HSE06": 0.81, "r2SCAN": 0.62, "r2SCAN_in_the_large_cell": 0.57}, "below_conduction_band_in_HSE06_eV": 0.7}, {"transition": "(-2/-3)", "above_valence_band_eV": {"HSE06": 1.44, "r2SCAN": 1.19, "r2SCAN_in_the_large_cell": 1.1}, "below_conduction_band_in_HSE06_eV": 0.07}]}}, "states": [{"method": "HSE06", "charge": 1, "stable_for_fermi_levels_eV": null, "net_spin_μB": 0, "structure": "One Cl lies on a 3-fold site of S, with 2 W at 2.43 Å and 3 S at 3.06 to 3.07 Å. A 6-fold site of W is empty, 2.63 Å from the Cl.", "energy_eV": {"HSE06": 10215.058}, "of_which_Kumagai_Oba_correction_eV": -0.083}, {"method": "HSE06", "charge": 0, "stable_for_fermi_levels_eV": [0.0, 0.32], "net_spin_μB": 1, "structure": "One Cl lies on a 3-fold site of S, with 2 W at 2.42 Å and 3 S at 3.03 to 3.09 Å. A 6-fold site of W is empty, 2.59 Å from the Cl. Its largest moments, in μB, are 0.34 on W, 0.17 on W and 0.17 on W.", "energy_eV": {"HSE06": 10214.808}, "of_which_Kumagai_Oba_correction_eV": 0, "nearest_atoms": ["Cl 0.00 -0.97 0.85", "S -0.02 -0.70 -2.17", "S -1.65 1.89 0.64", "S 1.63 1.90 0.66", "W 1.57 -1.78 -0.81", "W -1.54 -1.80 -0.82", "S 1.66 1.93 -2.43", "S -1.68 1.97 -2.46", "S 1.59 -3.61 0.72", "S -1.59 -3.62 0.72", "S -3.13 -0.81 0.69", "S 3.16 -0.84 0.71", "W 1.67 3.66 -0.90", "W -1.66 3.68 -0.92", "W -3.19 1.04 -0.84", "W 3.18 1.00 -0.85"], "next_state_found": {"method": "HSE06", "higher_by_eV": {"HSE06": 0.25}, "net_spin_μB": 3, "structure": "One Cl lies on a 3-fold site of S, with 2 W at 2.42 Å and 3 S at 3.05 to 3.08 Å. A 6-fold site of W is empty, 2.59 Å from the Cl. Its largest moments, in μB, are 0.48 on S, 0.41 on S, 0.35 on W, 0.29 on W, 0.24 on S and 0.24 on W."}}, {"method": "HSE06", "charge": -1, "stable_for_fermi_levels_eV": [0.32, 0.89], "net_spin_μB": 2, "structure": "One Cl lies on a 3-fold site of S, with 2 W at 2.43 Å and 3 S at 3.06 to 3.11 Å. A 6-fold site of W is empty, 2.53 Å from the Cl. Its largest moments, in μB, are 0.29 on W, 0.28 on W, 0.28 on W, 0.28 on W, 0.21 on S and 0.10 on W.", "energy_eV": {"HSE06": 10215.125}, "of_which_Kumagai_Oba_correction_eV": 0.373, "nearest_atoms": ["Cl -0.82 0.48 0.83", "S -0.67 0.39 -2.22", "S 0.81 -2.36 0.67", "S 2.45 0.49 0.67", "W -0.78 2.26 -0.82", "W -2.34 -0.46 -0.82", "S 0.82 -2.39 -2.40", "S 2.48 0.49 -2.40", "S -2.34 3.18 0.73", "S -3.93 0.43 0.73", "S -2.30 -2.30 0.71", "S 0.84 3.15 0.71", "W 2.33 -3.26 -0.86", "W 3.99 -0.39 -0.86", "W -0.73 -3.26 -0.84", "W 2.46 2.27 -0.84"], "next_state_found": {"method": "HSE06", "higher_by_eV": {"HSE06": 0.05}, "net_spin_μB": 0, "structure": "One Cl lies on a 3-fold site of S, with 2 W at 2.42 to 2.43 Å and 3 S at 3.01 to 3.11 Å. A 6-fold site of W is empty, 2.56 Å from the Cl."}}, {"method": "HSE06", "charge": -2, "stable_for_fermi_levels_eV": [0.89, 1.51], "net_spin_μB": 1, "structure": "One Cl lies on a 3-fold site of S, with 2 W at 2.43 Å and 3 S at 3.02 to 3.12 Å. A 6-fold site of W is empty, 2.50 Å from the Cl. Its largest moments, in μB, are 0.29 on W, 0.25 on S, 0.18 on W and 0.11 on W.", "energy_eV": {"HSE06": 10216.017}, "of_which_Kumagai_Oba_correction_eV": 1.034, "nearest_atoms": ["Cl 0.00 -0.94 0.83", "S -0.01 -0.75 -2.19", "S -1.65 1.88 0.67", "S 1.65 1.87 0.68", "W 1.59 -1.79 -0.81", "W -1.56 -1.80 -0.82", "S 1.66 1.88 -2.38", "S -1.68 1.91 -2.40", "S 1.58 -3.62 0.73", "S -1.58 -3.62 0.73", "S -3.14 -0.85 0.71", "W 1.69 3.62 -0.84", "S 3.17 -0.88 0.73", "W -1.68 3.63 -0.85", "W -3.20 0.96 -0.84", "W 3.20 0.93 -0.83"], "next_state_found": {"method": "HSE06", "higher_by_eV": {"HSE06": 0.21}, "net_spin_μB": 3, "structure": "One Cl lies on a 3-fold site of S, with 2 W at 2.43 Å and 5 S at 3.05 to 3.14 Å. A 6-fold site of W is empty, 2.50 Å from the Cl. Its largest moments, in μB, are 0.42 on W, 0.41 on W, 0.33 on W, 0.32 on W, 0.24 on W and 0.24 on W."}}, {"method": "HSE06", "charge": -3, "stable_for_fermi_levels_eV": null, "net_spin_μB": 0, "structure": "One Cl lies on a 3-fold site of S, with 2 W at 2.43 to 2.44 Å and 3 S at 3.06 to 3.12 Å. A 6-fold site of W is empty, 2.46 Å from the Cl.", "energy_eV": {"HSE06": 10217.537}, "of_which_Kumagai_Oba_correction_eV": 1.985}, {"method": "HSE06", "charge": -4, "stable_for_fermi_levels_eV": null, "net_spin_μB": 1, "structure": "One Cl lies on a 3-fold site of S, with 2 W at 2.44 Å and 3 S at 3.06 to 3.15 Å. A 6-fold site of W is empty, 2.42 Å from the Cl. Its largest moments, in μB, are 0.23 on W, 0.22 on W, 0.14 on W and 0.12 on W.", "energy_eV": {"HSE06": 10219.703}, "of_which_Kumagai_Oba_correction_eV": 3.19}, {"method": "HSE06", "charge": -5, "stable_for_fermi_levels_eV": null, "net_spin_μB": 0, "structure": "One Cl lies on a 3-fold site of S, with 2 W at 2.44 to 2.45 Å and 3 S at 3.04 to 3.14 Å. A 6-fold site of W is empty, 2.39 Å from the Cl.", "energy_eV": {"HSE06": 10222.209}, "of_which_Kumagai_Oba_correction_eV": 4.54}], "search": {"charges_tried": [-5, -4, -3, -2, -1, 0, 1, 2, 3], "r2SCAN_relaxations_in_the_small_cell": 320, "r2SCAN_relaxations_in_the_main_cell": 28, "HSE06_relaxations": 15}, "host_crystal": {"lattice": "measured (Schutte et al., Journal of Solid State Chemistry, 1987, doi:10.1016/0022-4596(87)90057-0), with the atoms relaxed in r²SCAN", "primitive_cell_Å": ["3.1530 0.0000 0.0000", "-1.5765 2.7306 0.0000", "0.0000 0.0000 12.3230"], "atoms_Å": ["W 0.0000 1.8204 3.0808", "W 1.5765 0.9102 9.2423", "S 0.0000 1.8204 7.6779", "S 1.5765 0.9102 4.6451", "S 1.5765 0.9102 1.5164", "S 0.0000 1.8204 10.8066"], "static_permittivity_in_r2SCAN_xx_yy_zz": [13.4, 13.4, 5.8], "supercells": {"small": {"atoms": 72, "nearest_image_Å": 10.9}, "main": {"atoms": 120, "nearest_image_Å": 12.6, "matrix": [[0, -4, 0], [1, 0, 1], [-5, -3, 0]], "k_point": [0.23, 0.27, 0.25]}, "large": {"atoms": 240, "nearest_image_Å": 17.6}}}, "notes_on_the_results": {"notes_with_values_in_HSE06_unless_they_name_another_method": ["Cl_S–v_W(-1) has another spin within 0.1 eV, so its spin is undecided.", "Cl_S–v_W(-3) moves, in r²SCAN, by -0.22 eV in the large cell, so its energy isn't converged with the size.", "Cl_S–v_W(-3) fits a point charge poorly, so its correction may be off by 0.2 eV, by a rough estimate.", "v_W(-2) has another spin within 0.1 eV, so its spin is undecided.", "v_W(-3) fits a point charge poorly, so its correction may be off by 0.2 eV, by a rough estimate."]}, "run_times": ["search of many r²SCAN relaxations, four at a time, in the small cell, 14 runs (71 to 72 atoms): 488 to 2,296 s each on 16 vCPUs (AMD EPYC).", "r²SCAN relaxation, in the main cell, 35 runs: 48 to 248 s each on 8 vCPUs (AMD EPYC, Intel Xeon).", "HSE06 band edges, in the primitive cell (6 atoms): 13 s on 32 vCPUs (AMD EPYC).", "r²SCAN band edges, in the primitive cell, 2 runs (6 atoms): 6 to 11 s each on 32 vCPUs (AMD EPYC).", "HSE06 relaxation, in the main cell, 16 runs: 6 to 23 s each on one H100.", "r²SCAN relaxation, in the large cell, 6 runs: 4 to 10 s each on one H100."]}